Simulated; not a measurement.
{"formula": "NiPtSe4", "space_group": "P2/m", "property": "one free layer's structure and bands, and the energy to peel it off the crystal", "method": {"name": "r²SCAN+rVV10, with HSE06 for the gap that is marked so", "program": "dft", "known_error": "In our tests its exfoliation energies lay within the wide scatter of measurements for three crystals and 35% under the one measurement for a fourth, the gaps of 11 monolayers were on average a fifth narrower than tunnelling spectra give on a substrate (which itself narrows them), and the ionisation energies of three dichalcogenides were within 0.15 eV of the usual values on a substrate, so that with the narrow gaps their affinities came out 0.4 to 0.6 eV too large, while wide-gap BN's ionisation energy was 1.5 eV too small. Those tests were all without HSE06."}, "notes": ["Energies are for each Å² that the layer has in the crystal.", "X lies along the layer's a, and Y along its b.", "The layer's other figures leave out spin–orbit coupling.", "The shortest contact between the crystal's layers is Se–Se.", "The layer was relaxed with about 14 Å of vacuum between its images, keeping its symmetry, and wasn't tested for distortions or unstable vibrations. Its cell is converged to about 0.3% by its stress, with any steps made between relaxations in fixed cells.", "The space group and the ground state are the bulk crystal's, as are the sizes of the errors in the later notes, though their warnings about the method hold for the layer too."], "caution": "Some of these results are doubtful; see the notes after them.", "structure": {"free_layer": {"layer_group_in_its_standard_setting": "p2/m11", "cell": {"a": 3.584, "b": 6.217, "gamma": 90.0}, "columns": ["element", "x", "y", "height_Å"], "atoms": [["Ni", 0.0, 0.0, 0.0], ["Pt", 0.5, 0.5, 0.0], ["Se", 0.0, 0.6796, -1.319], ["Se", 0.5, 0.1545, -1.264], ["Se", 0.5, 0.8455, 1.264], ["Se", 0.0, 0.3204, 1.319]], "relaxed_in": "r²SCAN+rVV10"}, "bulk_crystal": {"cell": {"a": 5.066, "b": 3.649, "c": 6.319, "beta": 90.2}, "sites": [["Ni", "1a", 0, 0, 0], ["Pt", "1f", 0, 0.5, 0.5], ["Se", "2m", 0.2576, 0, 0.6758], ["Se", "2n", 0.2402, 0.5, 0.1562]], "relaxed_in": "r²SCAN+rVV10", "starting_structure": "a calculated one from the Alexandria database"}}, "values": {"exfoliation_energy_meV_per_Å2": 25.6, "exfoliation_energy_meV_per_atom": 99, "layer_band_gap_eV": 0.44, "layer_gap_is_direct": false, "layer_least_direct_gap_eV": 0.85, "layer_valence_top_at": "Γ", "layer_conduction_bottom_at": "Y", "layer_band_gap_hse06_eV": 0.76, "layer_band_gap_with_spin_orbit_eV": 0.25, "layer_ionisation_energy_eV": 5.56, "layer_electron_affinity_eV": 5.13, "layer_magnetic_order": "none", "layer_thickness_between_outermost_nuclei_Å": 2.64, "layer_strain_when_freed_percent": {"least": -1.8, "greatest": -1.6}, "layer_spacing_in_the_crystal_Å": 5.07, "shortest_contact_between_layers_Å": 3.3}, "ground_state": {"method": "r²SCAN+rVV10", "program": "dft", "energy_above_hull_meV_per_atom": 19, "magnetic_order": "ferromagnetic", "kind_of_order_is_decided_in_this_method": false}, "notes_on_the_results": {"notes": ["Where the edges lie is less sure than the gap, since other valleys may come close.", "In HSE06, by the DFT code, at the same positions and without spin–orbit coupling, the layer's gap is 0.76 eV, indirect by 0.50 eV. The crystal's gap in HSE06 is zero.", "In the DFT code's r²SCAN+rVV10, the layer's gap is 0.25 eV with spin–orbit coupling and 0.44 eV without.", "The crystal's moments died in the free layer, and its values are without them. A run can lose moments even where they would lower its energy, so the layer may still be magnetic.", "The remaining notes are on the crystal's structure and ground state.", "The magnetic order is undecided, since the lowest states are too close to rank with confidence. DFT often gives a metal weak moments that the real one lacks, so this one's may not be real."]}, "run_times": {"this_property": ["r²SCAN+rVV10 single point, 15 runs (6 atoms, spin-polarised): from 12 s (135 k-points, cell with vacuum) to 70 s (1,755 k-points) on 16 vCPUs (AMD EPYC), summing to 9.8 min.", "r²SCAN+rVV10 single point, 2 runs (6 atoms): 11 s (30 k-points) and 12 s (45 k-points, cell with vacuum) on 4 vCPUs (AMD EPYC).", "r²SCAN+rVV10 relaxation in a fixed cell, 4 runs (6 atoms, 135 k-points, cell with vacuum): from 9 s to 14 s (both of those: 4 steps) on 16 vCPUs (AMD EPYC), summing to 50 s.", "r²SCAN+rVV10 single point with band energies, 2 runs (6 atoms, 45 k-points, bands at 127 k-points, cell with vacuum): 8 s each on 16 vCPUs (AMD EPYC).", "r²SCAN+rVV10 single point with band energies, 2 runs (6 atoms, 45 k-points, bands at 22 k-points, cell with vacuum): 17 to 19 s each on 4 vCPUs (AMD EPYC).", "HSE06 single point with band energies (6 atoms, 70 k-points, bands at 6 k-points): 31 s on 32 vCPUs (AMD EPYC).", "HSE06 single point with band energies (6 atoms, 144 k-points, bands at 7 k-points, spin-polarised): 52 s on 16 vCPUs (AMD EPYC).", "HSE06 single point (6 atoms, 70 k-points): 24 s on 32 vCPUs (AMD EPYC).", "HSE06 single point (6 atoms, 144 k-points, spin-polarised): 37 s on 16 vCPUs (AMD EPYC).", "PBEsol+U single point (6 atoms, 24 k-points, spin-polarised): 6 s on 4 vCPUs (AMD EPYC).", "r²SCAN+rVV10+SOC single point with band energies, 2 runs (6 atoms, 30 k-points): 12 s (bands at 13 k-points) and 23 s (with a search for the band edges over many further k-points) on 16 vCPUs (AMD EPYC).", "Together these used 4.0 vCPU-hours."]}}